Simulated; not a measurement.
{"formula": "LiGa2SnBr5", "space_group": "Cmc2_1", "property": "Mössbauer parameters", "of": {"nucleus": "119Sn"}, "method": {"name": "r²SCAN+rVV10", "program": "dft", "known_error": "In our tests its isomer shifts missed 27 measured ones by 0.12 mm/s on average, and its splittings were typically a quarter off, and too large for tin(II)."}, "notes": ["The parameters are for atoms at rest. Velocities are for the γ ray of 23.87 keV. The splitting has the sign of eQVzz, for the excited level's tabulated quadrupole moment Q of −132 mb (Stone, IAEA, INDC(NDS)-0833, 2021).", "The isomer shift is against CaSnO₃ or SnO₂, from the density at the nucleus by a straight line that is fitted to the measured shifts of 27 sites. How well it ranks similar crystals hasn't been tested.", "Spin–orbit coupling is left out, which can move the gradients at and beside Sn. In our tests it moved some heavy elements' by next to nothing, and Bi's in Bi₂Se₃ by over half.", "The remaining notes are on the crystal's structure and ground state.", "The gap of a halide in r²SCAN+rVV10 is typically 25 to 35% too narrow, by our tests."], "caution": "The crystal's structure or ground state is in some doubt; see the notes after the results.", "structure": {"cell": {"a": 4.274, "b": 18.364, "c": 13.007}, "sites": [["Li", "4a", 0, 0.0358, 0], ["Ga", "4a", 0, 0.363, 0.0571], ["Ga", "4a", 0, 0.4177, 0.7281], ["Sn", "4a", 0, 0.315, 0.3424], ["Br", "4a", 0, 0.0236, 0.6718], ["Br", "4a", 0, 0.1699, 0.3947], ["Br", "4a", 0, 0.1721, 0.0035], ["Br", "4a", 0, 0.2307, 0.7006], ["Br", "4a", 0, 0.5021, 0.4177]], "relaxed_in": "r²SCAN+rVV10", "starting_structure": "a calculated one from the Alexandria database"}, "values": {"sites": {"Sn": {"isomer_shift_mm_per_s": 3.95, "quadrupole_splitting_mm_per_s": 0.42, "Vzz_1e21_V_per_m2": -4.95, "asymmetry": 0.39, "Vzz_axis": "towards a neighbouring Br"}}}, "ground_state": {"method": "r²SCAN+rVV10", "program": "dft", "energy_above_hull_meV_per_atom": 100, "magnetic_order": "none"}, "notes_on_the_results": {"notes": ["By Löwdin's projections, Sn's valence shell holds 1.92 s and 1.49 p electrons, of which the p orbital along the axis of Vzz holds 0.52 electrons, and the two across it 0.49 each on average. These counts move charge from anions to cations, so they compare only between sites with like neighbours, and to about 0.03 electron. In our tests an imbalance of under 0.2 electron followed the gradient poorly. In a few test crystals an s electron was worth about +3.6 mm/s of shift, and a p electron −0.4.", "The remaining notes are on the crystal's structure and ground state.", "The crystal's relaxation moved far from the starting structure."]}, "run_times": {"this_property": ["r²SCAN+rVV10 single point with electric field gradients (18 atoms, 80 k-points): 17 s on 16 vCPUs (Intel Xeon).", "r²SCAN+rVV10 single point (18 atoms, 80 k-points): 35 s on 16 vCPUs (Intel Xeon).", "Together these used 14 vCPU-minutes."]}}